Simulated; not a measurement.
{"formula": "Ti2InC", "space_group": "P6_3/mmc", "property": "relaxed structure and ground state", "method": {"name": "AM05", "program": "VASP 6.6.1", "in_general": "The crystal is relaxed with density functional theory in VASP, a plane-wave PAW code, using AM05, a GGA functional, with spin. DFT starts from a learned potential's guess (PET-MAD or PET-OMat) where that lies near the starting structure, and from the starting structure too where the guess goes far. A few collinear magnetic orders are tried wherever a moment survives, and the relaxation keeps the starting symmetry unless such an order lowers it. All this is at 0 K, for perfectly ordered crystals, without zero-point energy, spin–orbit coupling, a Hubbard U or long-range dispersion forces. VASP gives the energies, forces and stresses, and our own optimiser moves the atoms and the cell, with the stress corrected for the finite cutoff."}, "structure": {"cell": {"a": 3.104, "c": 14.039}, "sites": [["Ti", "4f", "1/3", "2/3", 0.5786], ["In", "2c", "1/3", "2/3", 0.25], ["C", "2a", 0, 0, 0]], "relaxed_in": "AM05", "starting_structure": "a calculated one from the Materials Project", "before_relaxation": {"space_group": "P6_3/mmc", "cell": {"a": 3.136, "c": 14.131}, "sites": [["Ti", "4f", "1/3", "2/3", 0.5788], ["In", "2c", "1/3", "2/3", 0.25], ["C", "2a", 0, 0, 0]]}}, "values": {"volume_Å3_per_atom": 14.64, "density_g_per_cm3": 6.31, "band_gap_eV": 0.0, "magnetic_order": "none"}, "notes_on_the_results": {"notes": ["Relaxed Ti₂InC: space group P6_3/mmc, 8 atoms in the primitive cell, 14.64 Å³ per atom, 6.31 g/cm³", "Neighbours: Ti has 3 C at 2.10 Å, 9 Ti (3 at 2.84 and 6 at 3.10 Å) and 3 In at 3.00 Å. In has 6 Ti at 3.00 Å and 6 In at 3.10 Å [anticuboctahedron]. C has 6 Ti at 2.10 Å [CTi₆ octahedron, angles 85 to 95°].", "Elemental C couldn't be calculated in AM05, so there is no formation energy.", "Magnetism: no moments. No lower state came from starting with parallel spins.", "Band gap (AM05): none, so it is a metal. Its electrons could fill whole bands, but these overlap the next by at least 1.68 eV. The density of states at the Fermi level, averaged over about 0.1 eV, is 0.28 per eV per atom."]}, "run_times": {"this_calculation": ["VASP, AM05 single point, 4 runs (8 atoms): from 36 s (72 k-points, spin-polarised, light settings) to 77 s (300 k-points, spin-polarised, light settings) on 16 vCPUs, summing to 4.0 min.", "The learned potential PET-OMat, finite-difference Hessian to precondition DFT's relaxation (8 atoms): 9 s on 4 vCPUs (AMD EPYC).", "VASP, AM05 relaxation (8 atoms, 300 k-points, 4 steps): 3.6 min on 16 vCPUs (AMD EPYC).", "VASP, AM05 single point with band energies (8 atoms, 507 k-points, bands at 114 k-points): 2.0 min on 16 vCPUs (AMD EPYC).", "Together these used 2.6 vCPU-hours."]}}